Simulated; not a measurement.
{"formula": "RuP4", "space_group": "P2_1/c", "property": "Bader charges", "method": {"name": "r²SCAN, with Bader's analysis of the density", "program": "our DFT code", "known_error": "In our tests on over 100 crystals, our DFT code's and VASP's mean charges of an element differed by 0.01 e in the median, and by about 0.3 e at most, in perchlorates, where our DFT code's match a calculation with all the electrons."}, "notes": ["A Bader charge is not an oxidation state: in a salt it's usually smaller, and in an alloy it also counts how the atoms share the space.", "Our own script averages the atoms' charges, and gives any maximum of the density on a bond between two like atoms of a non-metal or metalloid to those atoms."], "caution": "The crystal's structure or ground state is in some doubt; see the notes after the results.", "structure": {"cell": {"a": 4.703, "b": 4.691, "c": 7.122, "beta": 99.49}, "sites": [["Ru", "2a", 0, 0, 0], ["P", "4e", 0.2151, 0.1911, 0.7485], ["P", "4e", 0.3797, 0.6493, 0.0888]], "relaxed_in": "r²SCAN", "starting_structure": "a calculated one from the Materials Project"}, "values": {"mean_charges_e": {"Ru": 0.2, "P": -0.05}, "mean_basin_volumes_Å3": {"Ru": 15.4, "P": 15.5}}, "ground_state": {"method": "r²SCAN", "program": "our DFT code", "energy_above_hull_meV_per_atom": 17, "magnetic_order": "none"}, "notes_on_the_results": {"notes": ["The remaining notes are on the crystal's structure and ground state.", "The crystal lies 17 meV per atom above another structure of this formula, a measured one (COD 1534314) in space group P-1.", "At its size, the gap in r²SCAN is typically 20 to 40% too narrow, by our tests, and can be under half the real one."]}, "run_times": {"this_property": ["Our DFT code, r²SCAN single point with Bader charges (10 atoms, 252 k-points): 24 s on 4 vCPUs (AMD EPYC)."]}}